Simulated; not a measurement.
{"material": "amorphous Hf₇₆Al₁₉Nb₅ oxide", "nominal_atomic_percent": {"Al": 6.48, "Hf": 25.94, "Nb": 1.71, "O": 65.87}, "how_its_cells_were_made": "The learned potential PET-MAD-S 1.6 cooled 6 melts of about 99 atoms (starting temperature 4200 to 4500 K) at 91 to 99 K/ps, with its pressure corrected to DFT's, to 45% of their starting temperature, and then to 300 K in a few ps. VASP, in r²SCAN+rVV10 without spin, then relaxed each glass's atoms and volume at 0 K. Springs kept the hot anions from pairing. So fast a quench leaves more disorder than a real glass has, and the composition may really crystallise or unmix.", "cell": "Number 3 of 6. One cell's values scatter about the glass's.", "atoms_in_the_cell": {"Al": 6, "Hf": 26, "Nb": 2, "O": 66}, "structure": {"method": "A learned potential's quench, last relaxed in r²SCAN+rVV10 by our DFT code.", "cubic_cell_side_angstrom": 10.535, "positions_angstrom": {"Al": [[2.23, 2.48, 4.68], [3.9, 1.51, 9.62], [9.46, 0.92, 2.1], [1.56, 0.3, 6.84], [5.33, 7.0, 3.2], [8.99, 6.22, 3.87]], "Hf": [[9.85, 0.94, 9.34], [6.61, 1.57, 4.19], [2.23, 6.43, 3.9], [6.88, 7.92, 5.88], [9.14, 0.13, 5.78], [6.23, 7.4, 0.26], [0.37, 9.06, 0.65], [10.03, 8.24, 7.75], [7.02, 2.47, 1.05], [7.67, 2.66, 7.1], [0.43, 8.97, 3.85], [4.28, 4.11, 2.23], [2.15, 1.17, 1.69], [9.13, 5.6, 0.51], [6.78, 10.08, 8.47], [9.7, 3.38, 3.62], [5.05, 4.45, 9.27], [5.08, 10.12, 1.14], [4.43, 1.29, 6.77], [3.05, 9.39, 8.84], [2.9, 6.96, 0.94], [7.75, 5.74, 7.87], [0.05, 5.04, 6.22], [3.77, 9.54, 4.46], [4.85, 4.62, 5.73], [2.67, 6.2, 7.72]], "Nb": [[7.76, 8.94, 2.83], [1.46, 3.92, 9.71]], "O": [[8.0, 1.35, 8.6], [7.95, 4.1, 0.29], [9.3, 7.93, 3.51], [0.75, 0.46, 0.18], [3.15, 5.49, 9.81], [9.07, 6.63, 9.15], [4.31, 8.33, 0.16], [8.03, 7.17, 1.17], [0.06, 2.8, 9.59], [1.27, 9.38, 7.88], [8.73, 6.98, 6.5], [0.58, 5.27, 0.11], [7.19, 6.97, 3.78], [2.8, 5.7, 5.66], [2.13, 8.36, 4.67], [4.73, 5.35, 3.85], [5.09, 6.12, 1.47], [7.48, 9.62, 4.69], [3.66, 7.79, 7.96], [6.5, 0.87, 6.74], [9.1, 9.63, 1.62], [2.57, 5.28, 2.2], [9.43, 5.07, 2.49], [1.7, 0.85, 5.1], [5.29, 3.72, 0.57], [2.92, 2.66, 3.01], [6.38, 5.94, 6.26], [5.55, 1.31, 0.2], [8.52, 2.05, 5.26], [8.69, 1.35, 0.51], [6.25, 8.34, 7.68], [1.18, 10.07, 2.34], [8.26, 2.24, 2.78], [9.09, 4.23, 7.37], [1.06, 7.57, 2.05], [4.61, 2.64, 8.47], [10.37, 0.96, 7.25], [8.38, 9.46, 7.22], [5.98, 8.45, 2.2], [0.72, 6.68, 7.28], [1.82, 8.14, 10.13], [10.44, 9.15, 5.8], [5.13, 8.11, 4.78], [3.73, 10.52, 2.6], [6.29, 6.1, 9.34], [0.31, 2.11, 2.36], [9.71, 9.35, 9.5], [6.67, 9.35, 10.35], [4.81, 0.05, 8.59], [3.28, 0.17, 0.13], [5.84, 2.86, 2.86], [1.47, 4.34, 7.87], [6.72, 3.98, 8.18], [2.61, 1.08, 8.16], [4.91, 0.72, 4.77], [0.79, 3.54, 4.92], [9.63, 0.11, 3.79], [2.73, 2.7, 0.11], [0.31, 6.31, 4.52], [3.54, 2.93, 5.77], [3.4, 10.07, 6.43], [4.28, 5.07, 7.55], [3.6, 7.63, 2.82], [8.93, 4.76, 4.9], [6.73, 0.24, 2.47], [6.17, 3.09, 5.64]]}}, "density": {"method": "The volume that VASP's r²SCAN+rVV10 gave after the learned potential's quench.", "known_error": "It was 4% from the measured density (root mean square) in 45 oxide glasses and dense films.", "g_per_cm3": 8.58}, "thermal_conductivity": {"method": "Calculated by the harmonic theory of Allen and Feldman, in r²SCAN+rVV10 without spin, by our plane-wave PAW DFT code. That relaxed the cell's atoms again at its volume, to 0.003 eV/Å, and found its force constants by perturbation theory, at 500 eV and Γ. They were interpolated to 4×4×4 wavevectors, with the long-ranged forces of the Born charges. A mode's diffusivity sums its couplings to the others by the heat flux, and we gave that sum's delta function a Gaussian's standard deviation of 1.2 meV, which is four spacings of the lower half of the modes. The modes have Bose–Einstein statistics, and the structure is frozen at every temperature. Anharmonicity, the long free paths of sound waves, any electrons' heat and a film's interfaces are left out.", "known_error": "It usually reads low, and it failed its check on films. For about 55 bulk oxide glasses at room temperature, it gave a median 0.8 of the measured value, and 0.65 to 1.1 for eight in ten. About a quarter of those were measured as diffusivities, which we multiplied by our own heat capacities. For 19 oxide and nitride films the median was 0.8 too, but that range was 0.5 to 1.6, and it predicted the changes between one laboratory's films no better than assuming none. In–Zn and In–Ga–Zn oxides read 0.45 to 0.75, and no oxide of Hf or Zr could be checked. Other temperatures are nearly unchecked, and the cold values can be much lower still, as Si₃N₄'s was at 100 K.", "at_300_k_w_per_m_k": 0.887, "along_x_y_and_z_at_300_k_w_per_m_k": [0.886, 0.873, 0.901], "by_temperature_w_per_m_k": {"100 K": 0.416, "150 K": 0.582, "200 K": 0.714, "250 K": 0.814, "300 K": 0.887, "400 K": 0.98, "500 K": 1.03, "600 K": 1.06}}, "dielectric_response": {"method": "Perturbation theory in r²SCAN+rVV10 by our DFT code, on a shifted 2×2×2 mesh, with the ions' part from the harmonic modes at Γ. One soft mode can dominate that part in a cell.", "known_error": "These weren't themselves checked against measurements. In 356 oxide cells both constants were a median 2% above those of a method in VASP, whose static constant erred by about 25% against measured oxides. That one was 1.6 to 1.8 times too high for five of nine films with much La or Zr, and only 0.4 to 0.6 of the four highest measured constants, those of Nb₂O₅, SrTa₂O₆, LaLuO₃ and a bismuth borate.", "electronic_dielectric_constant": 4.36, "static_dielectric_constant": 21.4, "mean_born_charges_e": {"Al": 3.04, "Hf": 5.06, "Nb": 5.59, "O": -2.44}}, "run_times": ["r²SCAN+rVV10 relaxation, perturbation theory with a field and Allen–Feldman sums in our DFT code (100 atoms): 916 s on 16 vCPUs (AMD EPYC)."]}